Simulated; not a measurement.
{"formula": "MgSiO3", "space_group": "R-3", "property": "point defect", "of": {"defect": "Cl on O's site"}, "method": {"name": "r²SCAN supercell at one k-point, searched from several starting structures in PBEsol, relaxed in VASP, given its energies by single points in our DFT code, corrected for its size, and set against HSE06's band edges", "program": "VASP 6.6.1 for the supercells' structures, with our DFT code for their energies, our DFT code for the band edges and the permittivity, and pydefect 0.10.1 for the correction", "known_error": "Twenty donors' levels were 0.15 eV from measured ones on average, but the seven deeper than 0.1 eV were 0.4 off and the worst 1.4; formation energies were 0.5 eV off for Schottky and Frenkel pairs, nearly all in halides, and a like calculation of neutral oxygen vacancies was 0.8 eV off. All those tests but the oxygen vacancies' had VASP's energies for the supercells, and not our DFT code's. The cells weren't relaxed again in our DFT code, which would usually change the energies only slightly."}, "notes": ["Charges from +1 to −1 were calculated, in a supercell of 80 atoms whose images lie 9.5 Å apart. There, at one mean-value k-point, away from Γ, VASP relaxed twelve defect structures with PBEsol, and then, with r²SCAN, the best at each charge that the defect held. A relaxation stops, often at its first step in the second functional, once it is predicted to gain under 4 meV more in the first or 8 meV in the second, and that gain is counted. One that runs out of steps may have up to 50 meV left. The size correction (after Kumagai and Oba) uses a static permittivity of 9.2 to 9.3 by axis.", "The remaining notes are on the crystal's structure and ground state.", "The gap in r²SCAN is typically 20 to 30% too narrow, by our tests."], "caution": "Some of these results are doubtful; see the notes after them.", "structure": {"cell": {"a": 4.731, "c": 13.562}, "sites": [["Mg", "6c", 0, 0, 0.1404], ["Si", "6c", 0, 0, 0.3422], ["O", "18f", 0.0113, 0.3807, 0.9264]], "relaxed_in": "r²SCAN", "starting_structure": "a calculated one from the Materials Project"}, "values": {"host_band_gap_eV": 8.13, "stable_charges": [1, 0], "further_charges_may_be_stable": true, "transition_levels": [{"charges": "+1/0", "above_valence_band_eV": null, "below_conduction_band_eV": null}], "formation_energy_with_fermi_level_at_valence_band_top_eV": {"+1": -0.6, "0": null, "-1": 14.85}, "formation_energy_with_fermi_level_in_mid_gap_eV": 3.46, "growth_for_these_energies": {"favours_the_defect": "most", "chemical_potentials_from_elements_at_0_K_eV": {"Cl": -2.39, "O": -4.53}, "in_equilibrium_with": ["the phases into which the crystal would decompose, in its place", "elemental Si", "solid Mg₂SiO₄ from the Materials Project", "solid MgCl₂ from the Materials Project"]}, "unpaired_electrons": {"+1": 0, "0": 1}}, "ground_state": {"method": "r²SCAN", "program": "our DFT code", "energy_above_hull_meV_per_atom": 109, "magnetic_order": "none"}, "notes_on_the_results": {"notes": ["Aligned by the mean electrostatic potential, HSE06's valence-band top lies 0.89 eV below r²SCAN's, and its conduction-band bottom 0.16 eV above r²SCAN's, whose gap is 7.09 eV with the supercell's settings. Unless it is said below, a deep level stays put while those edges move, so its depth changes by that edge's shift.", "The formation energies and levels are from single points in our DFT code with r²SCAN, at the same k-point, on the structures that VASP relaxed: the perfect cell's and the defect's at charges of +1, 0 and −1, and also as the trapped electron distorts it. The elements' energies are our DFT code's too, as the chemical potentials are. The structures, the spins, the orbitals that decide which states count and the relaxation that follows a capture are VASP's. So are r²SCAN's own gap and band edges above.", "It isn't known whether the defect can turn negative.", "At a charge of +1, it has 2 Si at 2.13 to 2.27 Å, 2 Mg at 2.22 to 2.32 Å and 1 O at 2.57 Å, where O had 2 Si at 1.76 to 1.83 Å, 2 Mg at 1.99 to 2.17 Å and 1 O at 2.32 Å, and lies 0.3 Å off the site. At a charge of 0 the defect has the localised electron. 45% of its orbital is on one Si, with 10% on one Cl and 31% in all on four O nearby. The Si's 5 bonds to O, of 1.69 to 1.83 Å, lengthen by between 0.00 and 0.19 Å, and its bond to Cl, of 2.27 Å, lengthens by 0.20 Å.", "At a charge of −1 it or the atoms near it can rearrange, but the best such structure that was found misses being stable by 0.55 eV where it comes nearest: it has 1 Si at 2.10 Å, 2 Mg at 2.22 to 2.35 Å and 4 O at 2.42 to 2.51 Å, where O had 2 Si at 1.76 to 1.83 Å, 2 Mg at 1.99 to 2.17 Å and 1 O at 2.65 Å (of which 1 Si is now 2.80 Å away), and lies 1.0 Å off the site.", "These energies put the crystal 102 meV per atom above its competing phases of other formulas, so it is taken as level with them, which narrows the chemical potentials' range or fixes them.", "The following capture's numbers are only for information, and aren't settled, since the energy of one of its two charges isn't. At a charge of 0 the defect can capture a hole from the valence-band top, which frees 6.77 eV. The atoms then move, by 2.2 amu^½ Å in mass-weighted distance, and give 1.80 eV to phonons, so the emission peaks at 4.97 eV. Of that relaxation, 0.48 eV is the correction for the cell's size, mostly for the ions' polarisation beyond it. The motion and its forces are only those within the cell. By the forces that set off that motion, the phonons' mean energy is 71 meV, and so the Huang–Rhys factor is 25. That makes the band 0.84 eV wide at half its height in the cold, and 0.90 eV at 300 K. The two states' parabolas cross 3.4 eV up, which is the classical barrier to capture without light. Any error in HSE06's gap passes into these energies.", "At a charge of 0 the electron is loosely trapped. In our tests such ones came out up to 1.1 eV deeper than in HSE06, so that charge's energy and levels aren't settled.", "These numbers aren't settled, and are only for information. With the Fermi level at the valence-band top, the formation energy came out at 6.17 eV at a charge of 0. A localised carrier's energy is from an orbital of the distorted cell without it, and moves with its band edge from r²SCAN to HSE06. Counted from the valence-band top, the runs put the level (+1/0) at 6.77 eV.", "Cl₂ and O₂ are taken as no richer than at 1000 K and 1 bar, and all else is at 0 K. With the Fermi level less than 0.60 eV above the valence-band top its energy is below zero, so it would form until it had pushed the Fermi level back. No growth is in equilibrium with so unstable a crystal. Its own atoms' chemical potentials are on average 0.10 eV higher than those that are used, and one element's may be many times that, which would shift the formation energies, but not the levels. The supercell's shape and volume were held, and the strain around this Cl reaches its images, so the formation energies may be too high or too low.", "Only the nearest neighbours are listed, so longer bonds may be left out. HSE06 often makes so wide a gap too narrow, by a few tenths of an eV or, in the widest, by over 2 eV, so levels may lie further from one edge or both than is given, and one just inside the true gap may be missed. The edges' error also passes into the formation energies of charged states, and of those with a shallow or localised carrier.", "The remaining notes are on the crystal's structure and ground state.", "The crystal lies 109 meV per atom above another structure of this formula, a measured one (COD 1548551) in space group P2_1/c."]}, "run_times": {"this_property": ["Our DFT code, r²SCAN single point (10 atoms, 100 k-points): 5 s on 4 vCPUs (AMD EPYC).", "Our DFT code, HSE06 single point with band energies (10 atoms, 4×4×4 k-mesh, bands at 1 k-point): 11 s on 16 vCPUs (AMD EPYC).", "Our DFT code, r²SCAN single point with band energies (10 atoms, 6×6×6 k-mesh, bands at 4 k-points): 7 s on 4 vCPUs (AMD EPYC).", "Our DFT code, r²SCAN DFPT Γ-point phonons, permittivity and Born charges with their ground state (10 atoms, 100 k-points, further k-points of its own for the field's response): 11 s on 16 vCPUs (AMD EPYC).", "pydefect, finite-size charge corrections, 20 runs: 2 to 3 s each on 4 vCPUs, summing to 43 s.", "Our DFT code, r²SCAN single point, 5 runs (80 atoms, 1 k-point): from 18 s (charged cell) to 32 s (spin-polarised) on 4 vCPUs (Intel Xeon), summing to 1.9 min.", "Our DFT code, r²SCAN single point with band energies (10 atoms, 6×6×6 k-mesh, bands at 18 k-points): 7 s on 4 vCPUs (Intel Xeon).", "Its runs, timed or not, include those on the perfect crystal, and any on an element, but not those behind its hull of competing phases."]}}